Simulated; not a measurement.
{"formula": "RbBr", "space_group": "Fm-3m", "property": "sound speeds, the Debye temperature, and rough estimates of the thermal conductivity", "method": {"name": "Christoffel's equation for sound, starting from the crystal as relaxed in PBE", "program": "dft", "run_in": "PBE", "by_quantity": ["Debye temperature, longitudinal speed of sound, transverse speed of sound: PBE, from the elastic constants"], "in_general": "The elastic constants, from strained cells in the ground state's own method, give the speeds and the Debye temperature. Cahill's model gives the conductivity of a glass, and Slack's formula a rough one for the crystal, with no scattering calculated and the anharmonicity guessed from Poisson's ratio. In our test on 51 measured crystals, with r²SCAN's elastic constants, Slack's was typically off by a factor of 2.6, either way. The ground state's own program gives the stresses. Our own scripts fit the elastic constants to them, and apply the published formulas."}, "values": {"longitudinal_sound_speed_of_a_polycrystal_in_km/s": 2.53, "shear_sound_speed_of_a_polycrystal_in_km/s": 1.41, "Debye_mean_of_the_sound_speeds_in_km/s": 1.53, "highest_sound_speed_in_any_direction_in_km/s": 2.92, "lowest_sound_speed_in_any_direction_in_km/s": 1.15, "acoustic_impedance_of_a_polycrystal_in_MRayl": 8.0, "Debye_temperature_from_the_elastic_constants_in_K": 130, "least_lattice_thermal_conductivity_at_300_K_by_Cahill's_model_in_W/(m_K)": 0.24, "lattice_thermal_conductivity_at_300_K_by_Slack's_formula_in_W/(m_K)": 1.6}, "structure": {"cell": {"a": 7.018}, "sites": [["Rb", "4a", 0, 0, 0], ["Br", "4b", 0.5, 0.5, 0.5]], "relaxed_in": "PBE", "starting_structure": "a measured one from the Crystallography Open Database"}, "notes_on_the_results": {"notes": ["Sound, from the elastic constants by the DFT code's PBE: in a polycrystal 2.53 km/s lengthwise and 1.41 in shear, from a bulk modulus of 11.9 GPa, a shear modulus of 6.3 GPa and a density of 3.18 g/cm³. Its acoustic impedance is 8.0 MRayl.", "The three waves' speeds in km/s are 2.92, 1.15 and 1.15 along a. Over all directions they range from 1.15 to 2.92.", "Debye temperature: 130 K, from a mean speed of 1.53 km/s, which is over the single crystal's directions and weights the slowest waves most.", "Cahill's model gives 0.24 W/(m K) at 300 K for the conductivity that its lattice would have as a glass, which is roughly the least that it could have.", "Slack's formula gives 1.6 W/(m K) at 300 K, for 2 atoms in the primitive cell and a Grüneisen parameter of 1.62, which is only guessed from Poisson's ratio, 0.27. No scattering of phonons was calculated."]}, "run_times": {"this_calculation": ["PBE relaxation in a fixed cell for the elastic constants, 2 runs (2 atoms, 6×6×6 k-mesh, 1 step): 2 s each on 4 vCPUs (Intel Xeon)."]}}